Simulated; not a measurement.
{"formula": "MgGa2SiAs4", "space_group": "I-42m", "property": "large polarons", "method": {"name": "r²SCAN, by Fröhlich's model and Feynman's solution of it, from the band masses, the Born charges and the vibrations at Γ", "program": "dft", "known_error": "In our tests on six simple semiconductors and halides, the electrons' coupling lay within 20% of the value that follows from measurements in five (listed by Devreese, arXiv:cond-mat/0004497) and was half of it in CuCl (whose measured phonon we took from memory), and holes, edges of d or f bands and compounds of Pb, Bi or Po weren't tested."}, "notes": ["Spin–orbit coupling is left out. Where an edge is made of the levels of As, other than s levels, it can change that carrier's mass severalfold, and the other values change with the mass.", "Masses are in electron masses, at the polar phonons' energy from each band edge, and α is the Fröhlich coupling. The model leaves out short-range forces, which can trap a carrier whatever its α.", "Here k is in the reciprocal vectors of the cell that is given.", "The remaining notes are on the crystal's structure and ground state.", "The gap in r²SCAN is typically 20 to 30% too narrow, by our tests."], "caution": "Some of these results are doubtful; see the notes after them.", "values": {"electron_frohlich_coupling": null, "electron_polaron_binding_meV": null, "electron_polaron_mass_m_e": null, "hole_frohlich_coupling": 0.196, "hole_polaron_binding_meV": 7.1, "hole_polaron_mass_m_e": 0.38, "mean_longitudinal_polar_phonon_meV": 36}, "structure": {"cell": {"a": 5.769, "c": 11.111}, "sites": [["Mg", "2a", 0, 0, 0], ["Ga", "4d", 0, 0.5, 0.25], ["Si", "2b", 0, 0, 0.5], ["As", "8i", 0.2341, 0.2341, 0.3751]], "relaxed_in": "r²SCAN", "starting_structure": "a calculated one from the Alexandria database"}, "ground_state": {"method": "r²SCAN", "program": "dft", "energy_above_hull_meV_per_atom": 14, "magnetic_order": "none"}, "notes_on_the_results": {"notes": ["ε∞ is 10.32 and ε₀ is 12.5, and 1/ε∞ − 1/ε₀, as a mean over directions, is 0.0168. The longitudinal polar modes that screen most lie between 31 and 49 meV.", "Electrons, at Γ: the conductivity mass is 0.11, and α uses ⟨√m⟩² = 0.10. Summed over the polar modes, α is 0.11, and with a mean phonon of 36 meV the length √(ħ/2mω) is 31.9 Å. The polaron is bound by 3.8 meV, and its mass is 0.11. None of these numbers for the electrons counts as a value, since in r²SCAN another valley at the zone-boundary point k = (0.5, 0.5, 0), or a flat stretch of the band, lies within 0.05 eV of their edge, and the model leaves that out.", "Holes, at Γ: the conductivity mass is 0.37, and α uses ⟨√m⟩² = 0.35. Summed over the polar modes, α is 0.20, and with a mean phonon of 36 meV the length √(ħ/2mω) is 17.4 Å. The polaron is bound by 7.1 meV, and its mass is 0.38. By direction and band, the masses run from about 0.089 to 0.54 or more, so one mass stands for them only roughly.", "Each band within 0.12 eV of an edge is calculated out to 0.4 Å⁻¹ from it, and interpolated smoothly between the calculated directions. The conductivity mass is from the carriers' mean squared speed in those bands, by Boltzmann's weights. Their kT is set to two fifths of the phonons' energy, so that a parabolic band's current would be carried at that energy.", "For the coupling and the range of masses, a band is taken as a parabola in each direction, which understates α and the polaron's mass where it flattens further out. Where it doesn't reach the phonons' energy, the parabola is fitted where it comes nearest to that, and is rough. In the coupling, a split-off band counts by its Boltzmann factor at 300 K, or is left out if it's over 0.04 eV away and flat in some direction. A polaron's mass is the conductivity mass times the factor that Feynman's whole solution gives for the ellipsoid that best fits its band.", "With so narrow a calculated gap, ε∞ and a light band's mass can be far off, and the polarons' values with them."]}, "run_times": {"this_property": ["r²SCAN DFPT Γ-point phonons, permittivity and Born charges with their ground state (8 atoms, 147 k-points, 8×8×8 k-mesh for the density and further k-points of its own for the field's response): 46 s on 16 vCPUs (AMD EPYC).", "r²SCAN single point with band energies, 4 runs (8 atoms, 75 k-points): from 8 s (bands at 5 k-points) to 90 s (bands at 169 k-points) on 4 vCPUs, summing to 2.0 min.", "Together these used 20 vCPU-minutes."]}}